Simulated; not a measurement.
{"formula": "Tl2HfCl4F2", "space_group": "C2/m", "property": "band gap", "method": {"name": "HSE06, without phonons or spin–orbit coupling, but for the values that name the coupling", "program": "dft", "known_error": "In our tests on crystals of molecules or rare-gas atoms, HSE06's gap was 2 to 4.6 eV narrower than our G₀W₀'s and 3.8 narrower than one measured band gap, though 0.3 above one edge of absorption."}, "notes": ["The change that spin–orbit coupling makes to the gap is from HSE06 made self-consistent with it.", "In our tests on five halides of Tl or Pb, HSE06's gap with the coupling was 0.4 to 1.0 eV narrower than the measured one.", "Coordinates of k are in the reciprocal axes of the conventional cell."], "structure": {"cell": {"a": 11.079, "b": 7.069, "c": 5.515, "beta": 100.35}, "sites": [["Tl", "4i", 0.3297, 0, 0.6818], ["Hf", "2a", 0, 0, 0], ["Cl", "8j", 0.1022, 0.2495, 0.7973], ["F", "4i", 0.1401, 0, 0.2761]], "relaxed_in": "r²SCAN+rVV10", "starting_structure": "a calculated one from the Alexandria database"}, "values": {"band_gap_eV": 4.95, "gap_type": "indirect", "valence_top_at": "zone-boundary point k = (1, 0, 0)", "conduction_bottom_at": "Γ", "least_direct_gap_eV": 5.23, "least_direct_gap_at": "zone-boundary point k = (0.5, 0.5, 0)", "band_gap_with_spin_orbit_eV": 4.9, "least_direct_gap_with_spin_orbit_eV": 5.04}, "ground_state": {"method": "r²SCAN+rVV10", "program": "dft", "energy_above_hull_meV_per_atom": 45, "band_gap_eV": 4.21, "band_gap_with_spin_orbit_eV": 4.16, "magnetic_order": "none"}, "run_times": {"this_property": ["HSE06 single point with band energies, 2 runs (9 atoms): 11 s (3×3×3 k-mesh, bands at 2 k-points) and 25 s (36 k-points, bands at 5 k-points) on 16 vCPUs (Intel Xeon).", "HSE06+SOC single point with band energies (9 atoms, 3×3×3 k-mesh, bands at 2 k-points): 89 s on 16 vCPUs (Intel Xeon).", "Together these used 33 vCPU-minutes."]}}